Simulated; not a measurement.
{"step": "CH3C(CH2)C(CH2)(CH3)O* + O* → CH3C(CH)C(CH2)(CH3)O* + OH*", "face": "Ru(0001)", "about": "Part of a network of reactions for the thermal atomic layer deposition of Ru on itself. The slab was cut from the crystal at rev-vdW-DF2's lattice (a = 2.711, c = 4.276 Å), and is 6.4 Å thick, with its lowest 50% of atoms held. In rev-vdW-DF2's tests of this slab with Cl, CO and an adatom, a finer k-mesh than the energies' moved an energy of adsorption by up to 0.01 eV (0.5%), a wider cell (where the site was the same) by 0.01 eV (0.6%), and more held layers by 0.07 eV (3.3%), where the percentages are of those energies' mean size.", "method": "Plane-wave PAW DFT in our DFT code. rev-vdW-DF2 made the structures and vibrations, from starts that learned potentials proposed, and r²SCAN+rVV10, optB88-vdW and RPBE are single points on those structures. optB88-vdW is close kin to rev-vdW-DF2, so their agreement shows little, and RPBE has no dispersion, so it binds large fragments too weakly. A star marks what is adsorbed. Each fragment is alone in its cell on a clean face, where a film that grows is crowded and rough. Energies are electronic, with no zero-point energy unless they say so. The slab is Ru64, with its lowest 32 atoms held, in a cell of 1.02 nm² by 25 Å, with a dipole correction. Its k-mesh is 2×2 shifted for structures and 3×3 shifted for energies, which are extrapolated from a Gaussian smearing of 0.2 eV. Each energy had a search for lower electronic states. rev-vdW-DF2's also tested for a magnet, and the other methods have spin only where it found one. Wavenumbers are with the slab held still, so by the reduced mass the stretch of a bond to one of its atoms is too low, by up to about half where that atom is much the lighter. Reactants and products are each at their lowest found, and apart, from runs that aren't among those timed here. Atoms count as bonded within 1.22 times the sum of their covalent radii plus 0.1 Å, and hollows of different stacking aren't told apart.", "search": "The learned potential PET-MAD began 18 scans and 40 guesses with the bonds half made, and refined the lowest, which it also tried at 24 other places. Another learned potential climbed from 32 copies of the lowest tops. DFT tried 2 of the lowest paths, and a lower one may exist. Moves between sites and conformers are taken to be faster than the step. One calculator jumped between all these structures, which is the likely cause of any warning on its trajectory's energy.", "known_errors": ["Against 15 barriers of small molecules on Ru, Rh, Ir and NiAl, derived from measurements (three are those of functionals that match molecular beams, one of them RPBE), the mean absolute error was 0.41 eV (46% of the mean size) in rev-vdW-DF2, 0.50 (55%) in r²SCAN+rVV10, 0.35 (39%) in optB88-vdW and 0.16 (18%) in RPBE. On average rev-vdW-DF2 put the 7 from the gas 0.56 eV (77%) too low, the 5 splittings on the surface 0.29 eV (31%) too low and the 3 recombinations 0.28 eV (22%) too high. In rev-vdW-DF2, 29 differences between them of over 0.2 eV (0.87 on average) were 58% off, and 86% had the right sign. So rev-vdW-DF2 missed our pass mark (0.2 eV and 25%, with differences under 50% off and 85% right in sign). RPBE met it. Trends between faces are barely tested. No measured case had a halogen, a precursor or a large ligand, or was on Mo or a silicide.", "A random 162 steps were searched again on PET-MAD alone, about three times as hard and from another seed. In rev-vdW-DF2 its top was over 0.1 eV lower (about 14% of a typical barrier) in 24, and that much higher in 11. Only 10 of the lower ones were converged saddles that lead to the products, and those were at most 0.5 eV lower.", "As a test of the program alone, VASP made r²SCAN+rVV10 single points on the same structures for 1099 steps of smaller fragments without spin. Its barriers differed from our DFT code's by a mean 0.004 eV (0.6% of their mean size), and by at most 0.03."], "outcome": "The top is a saddle that was converged on DFT's forces, with a negative curvature along its mode. DFT relaxations from its two sides gave the structures before and after it. Those could stop at 0.05 eV/Å, so either may be a shelf and no true minimum.", "top_above_the_reactants_eV": {"rev-vdW-DF2": 1.55, "r²SCAN+rVV10": 1.67, "optB88-vdW": 1.62, "RPBE": 1.56, "range": "0.12 eV, 7% of their mean size (0.12 eV without RPBE)"}, "reaction_energy_eV": {"rev-vdW-DF2": 0.41, "r²SCAN+rVV10": 0.36, "optB88-vdW": 0.53, "RPBE": 0.51, "range": "0.17 eV, 38% of their mean size (0.17 eV without RPBE)", "signs": "agree"}, "rates": {"about": "By transition-state theory, at kT/h over the highest in free energy of the top and the two sides, with no tunnelling, diffusion or count of equivalent paths. Where two fragments meet, a constant is per site, and is to be multiplied by both coverages. The adsorbate's atoms vibrate harmonically on a rigid slab, with imaginary modes and those under 50 cm⁻¹ raised to that, which understates the entropy of what is loosely bound.", "°C": [200, 300, 400], "forward": {"rev-vdW-DF2_zero_point_change_to_the_top_eV": -0.16, "rev-vdW-DF2_prefactor_over_the_top_at_300_°C_per_s": "8.8e+12", "log10_rate_constant_per_s": {"rev-vdW-DF2": [-2.0, 0.7, 2.6], "r²SCAN+rVV10": [-3.2, -0.3, 1.7], "optB88-vdW": [-2.7, 0.1, 2.0], "RPBE": [-2.1, 0.6, 2.5], "range": [1.2, 1.0, 0.9], "range_without_RPBE": [1.2, 1.0, 0.9]}}, "backward": {"rev-vdW-DF2_zero_point_change_to_the_top_eV": -0.1, "rev-vdW-DF2_prefactor_over_the_top_at_300_°C_per_s": "6.2e+12", "log10_rate_constant_per_s": {"rev-vdW-DF2": [1.6, 3.6, 5.0], "r²SCAN+rVV10": [-0.1, 2.2, 3.8], "optB88-vdW": [2.2, 4.0, 5.4], "RPBE": [2.6, 4.4, 5.7], "range": [2.7, 2.2, 1.9], "range_without_RPBE": [2.3, 1.8, 1.6]}}}, "in_rev-vdW-DF2": {"apart": {"CH3C(CH2)C(CH2)(CH3)O*": "C to 2 Ru; C to 1 Ru (×2); O to 1 Ru", "O*": "O to 3 Ru", "CH3C(CH)C(CH2)(CH3)O*": "C to 3 Ru; H to 1 Ru; C to 1 Ru; C to 2 Ru; O to 2 Ru", "OH*": "O to 3 Ru"}, "along_the_path": {"before": {"eV_against_the_top_on_the_structures_mesh": -1.35, "parting_C1–H3_Å": 1.11, "forming_H3–O18_Å": 2.48, "bonded": "C to 2 Ru; C to 1 Ru (×2); O to 1 Ru; O to 3 Ru"}, "top": {"eV_against_the_top_on_the_structures_mesh": 0.0, "parting_C1–H3_Å": 1.52, "forming_H3–O18_Å": 1.29, "bonded": "C to 3 Ru; H to 1 Ru; C to 1 Ru (×2); O to 1 Ru; O to 3 Ru"}, "after": {"eV_against_the_top_on_the_structures_mesh": -0.83, "parting_C1–H3_Å": 3.01, "forming_H3–O18_Å": 0.97, "bonded": "C to 3 Ru; H to 1 Ru; C to 1 Ru (×2); O to 1 Ru; O to 3 Ru"}}, "at_the_top": {"bonds_to_the_slab_Å": {"C1–Ru(s)": [2.16, 2.18, 2.38], "H3–Ru(s)": [1.89], "C4–Ru(s)": [2.19], "C10–Ru(s)": [2.15], "O17–Ru(s)": [1.95], "O18–Ru(s)": [2.07, 2.13, 2.15]}, "own_bonds_Å": {"C1–H2": 1.15, "C1–C4": 1.45, "C4–C5": 1.52, "C4–C9": 1.55, "C9–C10": 1.54, "C9–C13": 1.54, "C9–O17": 1.42}, "bader_charge_e": -1.61, "bader_charges_e": {"C1": -0.46, "C4": -0.08, "C5": 0.02, "C9": 0.54, "C10": -0.19, "C13": 0.02, "O17": -0.96, "O18": -0.93}, "work_function_eV": {"clean": 5.3, "with_it": 4.64}, "d_band_centre_of_the_bonded_atoms_when_clean_eV": -1.46, "largest_move_of_a_slab_atom_Å": 0.09, "wavenumbers_cm-1": "1593i 98 116 133 199 220 236 238 287 297 304 324 332 369 396 428 462 504 549 562 595 622 693 760 843 892 930 970 987 1005 1043 1067 1067 1098 1133 1199 1230 1334 1345 1365 1410 1417 1420 1432 1437 2420 2896 2904 2944 2949 2965 2997 3018 3034", "structure_Å": "C1 0.00 0.00 1.61; H2 -0.03 1.10 1.93; H3 -1.50 -0.11 1.83; C4 1.12 -0.71 2.21; C5 2.06 0.12 3.05; H6 2.20 1.13 2.62; H7 1.67 0.25 4.08; H8 3.06 -0.34 3.13; C9 1.05 -2.21 2.59; C10 2.36 -2.92 2.18; H11 3.25 -2.45 2.65; H12 2.31 -3.96 2.54; C13 0.79 -2.37 4.10; H14 1.64 -2.00 4.70; H15 -0.12 -1.82 4.39; H16 0.65 -3.43 4.32; O17 -0.03 -2.86 1.95; O18 -2.67 0.24 1.43; Ru(s) -1.32 -0.65 0.03; Ru(s) 1.40 -0.60 0.04; Ru(s) 0.06 1.78 0.02; Ru(s) 2.73 -2.96 0.06; Ru(s) 0.01 -2.97 0.01; Ru(s) -2.70 1.79 0.06; Ru(s) -4.05 -0.63 0.06"}}, "run_times": ["a search for a fragment's poses with the learned potential PET-MAD (81 atoms): 189 s on 16 vCPUs (AMD EPYC).", "a search for a step's saddles with the learned potential PET-MAD (82 atoms): 1,101 s on 16 vCPUs (AMD EPYC).", "rev-vdW-DF2 search for a saddle and its ends in our DFT code, with the learned potential PET-MAD choosing the steps (82 atoms): 454 s on 16 vCPUs (AMD EPYC).", "rev-vdW-DF2 relaxation of a slab in our DFT code (64 atoms): 29 s on 16 vCPUs (AMD EPYC).", "rev-vdW-DF2 single point on a slab in our DFT code, with a search for lower electronic states, 3 runs (64 to 82 atoms): 18 to 319 s each on 16 vCPUs (AMD EPYC).", "r²SCAN+rVV10 single point on a slab in our DFT code, with a search for lower electronic states, 2 runs (64 to 82 atoms): 115 to 135 s each on 16 vCPUs (AMD EPYC).", "optB88-vdW single point on a slab in our DFT code, with a search for lower electronic states, 2 runs (64 to 82 atoms): 35 to 58 s each on 16 vCPUs (AMD EPYC).", "RPBE single point on a slab in our DFT code, with a search for lower electronic states, 2 runs (64 to 82 atoms): 31 to 45 s each on 16 vCPUs (AMD EPYC).", "searches for saddles and their ends with a learned potential, and not DFT (82 atoms): 13 s on one shared H100.", "rev-vdW-DF2 force constants of an adsorbate by finite differences in our DFT code, 3 runs (82 atoms): 450 to 473 s each on 16 vCPUs (AMD EPYC)."]}